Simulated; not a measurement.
{"formula": "CuTi2O5", "space_group": "C2/c", "property": "Bader charges", "method": {"name": "r²SCAN+U (U = 3 eV on Cu and 1.4 eV on Ti), with Bader's analysis of the density", "program": "our DFT code", "known_error": "In our tests on over 100 crystals, our DFT code's and VASP's mean charges of an element differed by 0.01 e in the median, and by about 0.3 e at most, in perchlorates, where our DFT code's match a calculation with all the electrons."}, "notes": ["Sites are numbered by element in the order of the structure's list, and are given only where an element's atoms differ by 0.05 e or more.", "A Bader charge is not an oxidation state: in a salt it's usually smaller, and in an alloy it also counts how the atoms share the space.", "Our own script averages the atoms' charges, and gives any maximum of the density on a bond between two like atoms of a non-metal or metalloid to those atoms.", "The remaining notes are on the crystal's structure and ground state.", "In our tests on ten oxides and oxychlorides of divalent Cu, the gap in r²SCAN with a U missed measured ones by 0.4 eV on average, and was from 1.0 too narrow to 0.4 too wide.", "r²SCAN+U can choose the wrong magnetic order, or give one to a crystal that really has none."], "structure": {"cell": {"a": 10.345, "b": 5.025, "c": 6.914, "beta": 109.07}, "sites": [["Cu", "4a", 0, 0, 0], ["Ti", "8f", 0.1347, 0.4811, 0.2233], ["O", "4e", 0, 0.1966, 0.25], ["O", "8f", 0.0812, 0.3503, 0.9425], ["O", "8f", 0.2058, 0.1915, 0.6676]], "relaxed_in": "r²SCAN+U (U = 3 eV on Cu and 1.4 eV on Ti)", "starting_structure": "a calculated one from the Open Quantum Materials Database"}, "values": {"mean_charges_e": {"Cu": 1.27, "Ti": 2.37, "O": -1.2}, "charges_of_unlike_sites_e": {"O1": -1.21, "O2": -1.24, "O3": -1.16}, "mean_basin_volumes_Å3": {"Cu": 9.1, "Ti": 7.0, "O": 12.4}}, "ground_state": {"method": "r²SCAN+U", "program": "our DFT code", "energy_above_hull_meV_per_atom": 57, "magnetic_order": "antiferromagnetic"}, "run_times": {"this_property": ["Our DFT code, r²SCAN+U single point with Bader charges (16 atoms, 240 k-points, spin-polarised): 42 s on 16 vCPUs (AMD EPYC)."]}}